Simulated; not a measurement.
{"formula": "DyNiGa4", "space_group": "Cmcm", "property": "orbital make-up of the electronic states", "method": {"name": "r²SCAN, with Löwdin's projections of the states", "program": "our DFT code", "known_error": "In our tests on 61 crystals, our DFT code and VASP agreed within 0.05 eV on a centre and 1 point on a share nine times in ten, but another choice of orbitals often changes a share by 10 to 60% of itself, and typically moves a centre by 0.1 eV, or by 0.3 for an early metal's d and 0.7 for a metal's p."}, "notes": ["Our DFT code projects the states on free atoms' orbitals, made orthogonal by Löwdin's method, and our own script averages over energy, so counts and shares are approximate.", "A shell's centre is the mean energy of the middle 80% of its filled states, over all its element's atoms, and its marks are the means around their 10% and 90% points. Its count includes its share of the bonds, so a formally empty shell has one too.", "Energies are from the Fermi level, and states are counted down to −12 eV, or −17 for Dy 5d, Ga 4s and Ga 4p. A shell may have gaps between its marks, so its centre is a mean and needn't be a level. Weight in a distant band can pull a mark far out, and the centre too.", "Densities of states are of both spins, and are converged to about 5%, except beside narrow peaks and in dips. Those at the Fermi level are averaged over about 0.1 eV, so beside a steep edge they take in its tail.", "The rest of the states lies in shells that aren't named, such as most elements' outer s, or in no orbital, as between the atoms. Most metals' empty p shells aren't projected on, so their neighbours' counts and shares take in part of that weight.", "The d shell of Dy is wide enough to take in part of the neighbours' states, so its weight in the filled states and at the Fermi level can be too high.", "The remaining notes are on the crystal's structure and ground state.", "Dy is calculated as trivalent, with its 4f electrons held in the core, so their moment and levels are left out. Its PAW file is pslibrary's, regenerated with an added f projector that was set by agreement with VASP."], "structure": {"cell": {"a": 4.056, "b": 15.141, "c": 6.525}, "sites": [["Dy", "4c", 0, 0.3811, 0.25], ["Ni", "4c", 0, 0.7243, 0.25], ["Ga", "4a", 0, 0, 0], ["Ga", "4c", 0, 0.5713, 0.25], ["Ga", "8f", 0, 0.1861, 0.052]], "relaxed_in": "r²SCAN", "starting_structure": "a calculated one from the Materials Project"}, "values": {"filled_shells": {"Dy 5d": {"electrons_per_atom": 2.3, "centre_eV": -2.97, "lower_mark_eV": -7.3, "upper_mark_eV": -0.6}, "Ni 3d": {"electrons_per_atom": 8.9, "centre_eV": -2.44, "lower_mark_eV": -3.7, "upper_mark_eV": -1.4}, "Ga 4s": {"electrons_per_atom": 1.1, "centre_eV": -6.67, "lower_mark_eV": -10.2, "upper_mark_eV": -2.5}, "Ga 4p": {"electrons_per_atom": 2.1, "centre_eV": -3.81, "lower_mark_eV": -8.6, "upper_mark_eV": -0.9}}, "states_at_the_fermi_level_per_eV_per_atom": 0.3, "mean_states_per_eV_per_atom_in_ranges_from_the_fermi_level": {"−1.5 to 0 eV": 0.4, "−0.3 to 0 eV": 0.31, "0 to 0.3 eV": 0.25, "0 to 1.5 eV": 0.33}, "shares_at_the_fermi_level_percent": {"Ga 4p": 44, "Dy 5d": 24, "Ni 3d": 17, "Ga 4s": 11, "the rest": 4}, "states_at_the_fermi_level_per_eV_per_atom_of_its_element": {"Dy 5d": 0.42, "Ni 3d": 0.3, "Ga 4s": 0.048, "Ga 4p": 0.2}}, "ground_state": {"method": "r²SCAN", "program": "our DFT code", "energy_above_hull_meV_per_atom": 0, "magnetic_order_without_4f_moments": "none"}, "notes_on_the_results": {"notes": ["Within 1.5 eV of the Fermi level the density of states, per eV and atom and averaged over about 0.1 eV, is highest (0.75) at the lower end of that range. Within 1.5 eV of the Fermi level it is lowest (0.23) at +0.25 eV."]}, "run_times": {"this_property": ["Our DFT code, r²SCAN single point with density of states (12 atoms, 486 k-points, 2,890-point k-mesh for the density of states): 64 s on 16 vCPUs (AMD EPYC)."]}}